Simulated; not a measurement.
{"formula": "BaFe(BO3)2", "space_group": "P-1", "property": "altermagnetism and spin splitting", "method": {"name": "r²SCAN+U (U = 2.5 eV on Fe)", "program": "dft", "known_error": "Its classing of a given order agreed with a second analysis for all 137 antiferromagnets in our tests, so it is as sure as the calculated order and structure."}, "notes": ["These values belong to the calculated collinear order, which may well not be the real one, and another order would have others.", "The remaining notes are on the crystal's structure and ground state.", "In our tests on oxides, the gap in r²SCAN with a U missed measured ones by 0.5 eV on average, and was about as often too wide as too narrow.", "r²SCAN+U can choose the wrong magnetic order, or give one to a crystal that really has none."], "caution": "The crystal's structure or ground state is in some doubt; see the notes after the results.", "values": {"is_altermagnet": false, "largest_spin_moment_within_a_sphere_μB": 3.57}, "structure": {"cell": {"a": 4.835, "b": 4.971, "c": 6.354, "alpha": 91.69, "beta": 111.01, "gamma": 118.51}, "sites": [["Ba", "1a", 0, 0, 0], ["Fe", "1g", 0, 0.5, 0.5], ["B", "2i", 0.4562, 0.2353, 0.6834], ["O", "2i", 0.227, 0.3185, 0.6993], ["O", "2i", 0.2356, 0.5265, 0.3121], ["O", "2i", 0.3978, 0.9462, 0.7082]], "relaxed_in": "r²SCAN+U (U = 2.5 eV on Fe)", "starting_structure": "a calculated one from the Alexandria database"}, "ground_state": {"method": "r²SCAN+U", "program": "dft", "energy_above_hull_meV_per_atom": 85, "magnetic_order": "antiferromagnetic", "kind_of_order_is_decided_in_this_method": false}, "notes_on_the_results": {"notes": ["In the calculated order, spins are parallel out to 4.84 Å, and opposed in all of the Fe–Fe pairs at 4.97 Å and in all at 5.01 Å. The real crystal's pattern can be another.", "It isn't an altermagnet, since a translation takes one spin's atoms to the other's, which makes the two spins' bands the same at every k-point. None of the orders that were searched is one.", "The remaining notes are on the crystal's structure and ground state.", "The crystal's relaxation began in space group R-3 with 10 atoms in the primitive cell, and didn't keep that symmetry.", "The magnetic order is undecided, since the states that were compared may fill their orbitals differently.", "Against the structure on which the magnetic orders were first compared, the lowest one's relaxation strains the crystal by up to 3.3% and shifts atoms by up to 0.12 Å."]}}